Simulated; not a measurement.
{"formula": "LaInO3", "space_group": "P6_3cm", "property": "band gap under pressure", "method": {"name": "r²SCAN, from cells of slightly less and more volume with the shape and atoms relaxed, at 0 K", "program": "dft", "known_error": "In our tests of r²SCAN on nine mostly stiff crystals without moments, the gap's dE/d ln V was on average 1.0 eV from the measured one and its dE/dP 7 meV per GPa, though a soft crystal's error per GPa can be many times that."}, "notes": ["The remaining notes are on the crystal's structure and ground state.", "The gap in r²SCAN is typically 20 to 30% too narrow, by our tests."], "values": {"gap_slope_with_pressure_meV_per_GPa": 24.5, "gap_slope_with_log_volume_eV": -3.43, "least_direct_gap_slope_with_log_volume_eV": -3.51, "hydrostatic_bulk_modulus_GPa": 140}, "structure": {"cell": {"a": 6.61, "c": 12.437}, "sites": [["La", "2a", 0, 0, 0], ["La", "4b", "1/3", "2/3", 0.0302], ["In", "6c", 0.3337, 0, 0.2682], ["O", "2a", 0, 0, 0.2886], ["O", "4b", "1/3", "2/3", 0.2524], ["O", "6c", 0.3136, 0, 0.1012], ["O", "6c", 0.3531, 0, 0.4347]], "relaxed_in": "r²SCAN", "starting_structure": "a calculated one from the Alexandria database"}, "ground_state": {"method": "r²SCAN", "program": "dft", "energy_above_hull_meV_per_atom": 25, "band_gap_eV": 2.71, "magnetic_order": "none"}, "notes_on_the_results": {"notes": ["With 2% less and more volume (steps of 0.02 in ln V), and the shape and atoms relaxed, the pressure changes by +2.91 and −2.67 GPa, which is a bulk modulus of 140 GPa. Each 1% of volume changes a by 0.37% and c by 0.25%.", "The r²SCAN gap changes by +68 meV when squeezed and by −70 meV when stretched, so dE/d ln V is −3.43 eV and dE/dP is 24.5 meV per GPa.", "The least direct gap changes by +67 meV when squeezed and by −74 meV when stretched, so its dE/d ln V is −3.51 eV and its dE/dP is 25.2 meV per GPa.", "The remaining notes are on the crystal's structure and ground state.", "The crystal lies 25 meV per atom above another structure of this formula, a measured one (COD 2013696) in space group Pnma."]}, "run_times": {"this_property": ["r²SCAN relaxation in a fixed cell, 5 runs (30 atoms, 108 k-points): from 18 s (1 step) to 39 s (5 steps) on 16 vCPUs (AMD EPYC), summing to 2.4 min.", "r²SCAN single point with band energies, 3 runs (30 atoms, 32 k-points, bands at 35 k-points): 25 to 29 s each on 16 vCPUs (AMD EPYC), summing to 80 s.", "Together these used 59 vCPU-minutes."]}}